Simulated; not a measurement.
{"formula": "C14H8O4", "space_group": "P2_1/c", "property": "refractive index and optical absorption", "method": {"name": "r²SCAN+rVV10 by independent particles, moved to HSE06's gap, without excitons, local fields, phonons or spin–orbit coupling", "program": "dft", "known_error": "In our tests on three crystals of molecules or rare-gas atoms the refractive index was 6 to 9% too high, partly because their relaxed cells are denser than the measured ones."}, "notes": ["Local fields, which are strong in a molecule or a molecular ion, would lower the index most along its bonds, and can halve the birefringence, though they hardly changed a carbonate's.", "The onsets rest on HSE06's gap, which is too narrow in such crystals, and leave out excitons, which lower a real edge and so take back much of that error, or reverse it. In our two tests, that gap lay 0.3 and 0.4 eV above the measured edge of absorption.", "Coordinates of k are in the reciprocal axes of the conventional cell."], "caution": "The crystal's structure or ground state is in some doubt; see the notes after the results.", "structure": {"cell": {"a": 6.067, "b": 5.144, "c": 15.297, "beta": 94.09}, "sites": [["C", "4e", 0.0009, 0.1376, 0.1396], ["C", "4e", 0.0015, 0.6828, 0.9281], ["C", "4e", 0.1663, 0.6439, 0.3024], ["C", "4e", 0.1704, 0.0051, 0.4389], ["C", "4e", 0.1748, 0.1917, 0.5104], ["C", "4e", 0.3343, 0.6745, 0.8117], ["C", "4e", 0.3389, 0.0077, 0.3797], ["H", "4e", 0.1326, -0.0048, 0.1461], ["H", "4e", 0.1642, 0.5058, 0.2487], ["H", "4e", 0.4633, 0.6693, 0.7662], ["H", "4e", 0.4812, 0.2049, 0.9366], ["O", "4e", 0.3238, 0.1434, 0.0197], ["O", "4e", 0.4951, 0.6784, 0.1139]], "relaxed_in": "r²SCAN+rVV10", "starting_structure": "a measured one from the Crystallography Open Database"}, "values": {"refractive_index_at_long_wavelengths": 2.01, "electronic_permittivity": 4.02, "refractive_index_at_589_nm": 2.23, "refractive_index_at_589_nm_by_polarisation": {"at 43° from a": 1.95, "along b": 2.08, "at 39° from c": 2.61}, "birefringence_at_long_wavelengths": 0.412, "birefringence_at_589_nm": 0.663, "abbe_number": null, "onset_of_direct_absorption_at_1_per_μm_eV": 2.5, "onset_above_band_gap_eV": 0.07, "onset_of_direct_absorption_at_10_per_μm_eV": 2.6, "direct_absorption_at_589_nm_per_μm": 0, "efficiency_of_an_ideal_solar_cell_0.5_μm_thick_by_direct_absorption_percent": 12.1}, "ground_state": {"method": "r²SCAN+rVV10", "program": "dft", "energy_above_hull_meV_per_atom": 218, "magnetic_order": "none"}, "notes_on_the_results": {"notes": ["Every transition is moved up by 0.70 eV, which makes the least direct gap 2.49 eV, as in HSE06. The band gap in HSE06 is 2.43 eV, and without phonons nothing is absorbed between the two.", "The transition across r²SCAN+rVV10's least direct gap, at a point near k = (0, 0.44, 0), is forbidden or nearly so: its Kane energy 2|p|²/m is under 0.01 eV. The first transition at that point whose mean Kane energy is 1 eV or more lies 1.29 eV higher.", "Some polarisation reaches 1 per μm at 2.49 eV, and at 2.59 eV all of them do, a spread of 0.10 eV. The first polarisation lies at 39° from c and the last at 40° from a, 87° apart.", "Up to 9 eV, the mean ε₂, smoothed by 0.1 eV, has 5 peaks, of which the lowest in energy and the most prominent are 4.2 at 2.9 eV, 3.2 at 4.3 eV, 5.7 at 5.3 eV and 2.7 at 7.2 eV.", "The mean index rises by 0.5739 from 656 to 486 nm, for an Abbe number of 2.1, which doesn't count, since the crystal absorbs at or near those wavelengths.", "Sunlight (AM1.5G) offers 7.1 mA/cm² above the band gap of 2.43 eV, of which a film 500 nm thick on a mirror, with no reflection at its front, absorbs 6.2 by direct transitions. With only the radiative loss of a perfect absorber with that gap, a film's efficiency would be 12.1%.", "The remaining notes are on the crystal's structure and ground state.", "Its volume ends 5% smaller than in the measured structure from which it began. The calculation leaves out thermal and zero-point expansion.", "In our tests on crystals of molecules, so narrow a gap in r²SCAN+rVV10 was typically 25 to 40% narrower than HSE06's, which may itself be too narrow."]}, "run_times": {"this_property": ["HSE06 single point with band energies (52 atoms, 30 k-points, bands at 8 k-points): 35 s on 32 vCPUs (AMD EPYC).", "r²SCAN+rVV10 single point with independent-particle optics (52 atoms, 40 k-points, 20-point k-mesh for the optics, 208 bands, k·p interpolation between the k-points): 22 s on 16 vCPUs (AMD EPYC).", "r²SCAN+rVV10 single point with independent-particle optics (52 atoms, 40 k-points, 1 k-point for the optics, 67 empty bands): 23 s on 16 vCPUs (AMD EPYC).", "Together these used 31 vCPU-minutes."]}}